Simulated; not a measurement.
{"formula": "BiGaIr2S6", "space_group": "P2_1/m", "property": "point defect", "of": {"defect": "Ir vacancy", "site": ["Ir", "2e", 0.2516, 0.25, 0.7526]}, "method": {"name": "HSE06 supercell at one k-point, with the atoms held where r²SCAN left them after a search in PBEsol, and corrected for its size", "program": "VASP 6.6.1, with our DFT code for the band gap and the permittivities, and pydefect 0.10.1 for the correction"}, "notes": ["At a charge of −1 or above, the vacancy's holes can bond the anions around it in many ways. So further starting structures brought those anions together, or moved one towards the empty site. The most promising new structures, if any, were also relaxed in r²SCAN, and count where it finds them clearly lower. A still lower one isn't ruled out.", "Only the nearest neighbours are listed, so longer bonds may be left out."], "caution": "Some of these results are doubtful; see the notes after them.", "structure": {"cell": {"a": 10.56, "b": 3.683, "c": 11.565, "beta": 116.24}, "sites": [["Bi", "2e", 0.0995, 0.25, 0.372], ["Ga", "2e", 0.6623, 0.25, 0.9211], ["Ir", "2e", 0.2516, 0.25, 0.7526], ["Ir", "2e", 0.4572, 0.25, 0.3532], ["S", "2e", 0.0499, 0.25, 0.7963], ["S", "2e", 0.2537, 0.25, 0.1446], ["S", "2e", 0.4587, 0.25, 0.7228], ["S", "2e", 0.6322, 0.25, 0.5699], ["S", "2e", 0.6399, 0.25, 0.107], ["S", "2e", 0.8554, 0.25, 0.3917]], "relaxed_in": "r²SCAN", "starting_structure": "a calculated one from the Open Quantum Materials Database"}, "values": {"host_band_gap_eV": 1.65, "stable_charges": [1, -1, -2, -3], "further_charges_may_be_stable": true, "transition_levels": [{"charges": "+1/-1", "above_valence_band_eV": 0.24, "below_conduction_band_eV": 1.4}, {"charges": "-1/-2", "above_valence_band_eV": 0.36, "below_conduction_band_eV": 1.28}, {"charges": "-2/-3", "above_valence_band_eV": 0.46, "below_conduction_band_eV": 1.18}]}, "ground_state": {"method": "r²SCAN", "program": "our DFT code", "energy_above_hull_meV_per_atom": 28, "magnetic_order": "none"}, "notes_on_the_results": {"notes": ["Charges from +1 to −3 were calculated, in a supercell of 60 atoms whose images lie 10.6 Å apart. There, at one mean-value k-point, away from Γ, VASP relaxed 31 defect structures with PBEsol, and then, with r²SCAN, the best at each charge that the defect held. A relaxation stops, often at its first step in the second functional, once it is predicted to gain under 4 meV more in the first or 8 meV in the second, and that gain is counted. One that runs out of steps may have up to 50 meV left. The size correction (after Kumagai and Oba) uses a static permittivity of 13 to 26 by axis. Of two sites it is on the one that is lowest at a charge of −3, by 0.39 eV in PBEsol. Its other charges were started only there, and on another site its levels may differ.", "VASP then ran HSE06 on four of the defect's structures and on the perfect cell, with the atoms held. Those are the states that were stable in r²SCAN or might become so, and the hybrid hasn't tested any other charge. The valence-band top is the perfect cell's highest level, moved by r²SCAN's step from its k-point to the true top, and the gap of 1.6 eV is HSE06's by our DFT code. These values leave out spin–orbit coupling, which narrows the ground state's gap by 0.07 eV.", "As the Fermi level rises through the gap, the defect's charge goes from +1 to −1, then −2, then −3. (+1/−1) lies 0.24 eV above the valence-band top and 1.40 eV below the conduction-band bottom. It takes more than one electron at once (negative U), and there the charge 0 lies 0.20 eV higher by a hydrogen-like estimate. (−1/−2) lies 0.36 eV above the valence-band top and 1.28 eV below the conduction-band bottom. (−2/−3) lies 0.46 eV above the valence-band top and 1.18 eV below the conduction-band bottom.", "Counting from the valence-band top, the study from r²SCAN's energies, in the same gap, has (+1/−1) at 0.23 eV; (−1/−3) at 0.39 eV.", "At a charge of −3, its 6 nearest S (at first 2.36 to 2.41 Å away) move by up to 0.4 Å outwards. At a charge of −2, with one unpaired electron and 49% of the atoms' spin on two S and one Ir, its 6 nearest S (at first 2.36 to 2.41 Å away) move by up to 0.3 Å outwards. At a charge of −1, its 6 nearest S (at first 2.36 to 2.41 Å away) move by up to 0.4 Å outwards and 0.3 Å inwards, and two S have formed a bond of 2.16 Å. At a charge of +1, one S atom nearby moves 1.5 Å towards the site, and then has 2 S at 2.15 Å.", "At a charge of −2 a carrier has a wide orbital, which in so small a cell gains up to 0.11 eV too much by exchange with itself, so it may be bound that much less.", "The study in r²SCAN has these doubts, which the hybrid hasn't tested. With the Fermi level at the valence-band top, Ga on Ir's site and a distant vacancy of Ga together cost 0.7 eV less, so there this vacancy may turn into such a pair.", "The charge −2 is stable by only 0.05 eV, which is within this method's error, so it may not be stable at all.", "The remaining notes are on the crystal's structure and ground state.", "Spin–orbit coupling narrows the gap in r²SCAN little, if at all. In our tests on such compounds of Pb, Bi or Po, that gap was typically 20 to 30% narrower than HSE06's, which may itself be too wide."], "on_the_method": {"known_error": "This sort of defect wasn't checked systematically, but donors' levels deeper than 0.1 eV were 0.3 eV from measured ones on average, and anion vacancies' 0.5 eV."}}, "run_times": {"this_property": ["Our DFT code, r²SCAN single point (20 atoms, 24 k-points): 22 s on 4 vCPUs (AMD EPYC).", "Our DFT code, r²SCAN single point (20 atoms, 100 k-points): 16 s on 16 vCPUs (AMD EPYC).", "Our DFT code, HSE06 single point with band energies (20 atoms, 48 k-points, bands at 4 k-points): 3.1 min on 32 vCPUs (AMD EPYC).", "Our DFT code, r²SCAN single point with band energies (20 atoms, 70 k-points, bands at 4 k-points): 10 s on 16 vCPUs (AMD EPYC).", "Our DFT code, r²SCAN DFPT Γ-point phonons, permittivity and Born charges with their ground state (20 atoms, 70 k-points, further k-points of its own for the field's response): 3.5 min on 16 vCPUs (AMD EPYC).", "pydefect, finite-size charge corrections, 39 runs: 2 to 4 s each on 4 vCPUs, summing to 96 s.", "Its runs, timed or not, include those on the perfect crystal, and the semilocal search for the defect's structures."]}}